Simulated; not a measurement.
{"formula": "HfZrSb", "space_group": "Pnma", "property": "Bader charges", "method": {"name": "r²SCAN, with Bader's analysis of the density", "program": "our DFT code", "known_error": "In our tests on over 100 crystals, our DFT code's and VASP's mean charges of an element differed by 0.01 e in the median, and by about 0.3 e at most, in perchlorates, where our DFT code's match a calculation with all the electrons."}, "notes": ["A Bader charge is not an oxidation state: in a salt it's usually smaller, and in an alloy it also counts how the atoms share the space.", "Our own script averages the atoms' charges, and gives any maximum of the density on a bond between two like atoms of a non-metal or metalloid to those atoms.", "Electrons between the atoms, as in an electride, count as an atom's unless the density has a maximum there.", "The values leave out spin–orbit coupling."], "values": {"mean_charges_e": {"Hf": 0.67, "Zr": 1.11, "Sb": -1.78}, "mean_basin_volumes_Å3": {"Hf": 19.0, "Zr": 18.0, "Sb": 29.9}}, "structure": {"cell": {"a": 7.433, "b": 3.894, "c": 9.239}, "sites": [["Hf", "4c", 0.1314, 0.25, 0.0659], ["Zr", "4c", 0.0567, 0.25, 0.6744], ["Sb", "4c", 0.2395, 0.25, 0.3659]], "relaxed_in": "r²SCAN", "starting_structure": "a calculated one from the Alexandria database"}, "ground_state": {"method": "r²SCAN", "program": "our DFT code", "energy_above_hull_meV_per_atom": 3, "magnetic_order": "none"}, "run_times": {"this_property": ["Our DFT code, r²SCAN single point with Bader charges (12 atoms, 320 k-points): 73 s on 4 vCPUs (AMD EPYC)."]}}